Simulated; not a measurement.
{"material": "amorphous SiO₂/largely crystalline HfO₂ with an oxide layer of 75% Lu and 25% Ge", "family": "dipole layers between amorphous silica and largely crystalline hafnia", "design": {"dopant": "Ge", "codopant": "Lu", "share": 75}, "added_cations_1e14_per_cm2": {"Ge": 1.81, "Lu": 5.44}, "method": "Learned potentials made this structure. NEP89 quenched the two films, and PET-MAD relaxed them, and then, with every mass set to 25 u, melted the middle of the stack at 5000 K, held it at 3200 K for 4.5 ps, cooled it to 1400 K in 9 ps and then to 100 K, and relaxed it. r²SCAN at 500 eV (PAW, Γ point, dipole correction) then relaxed it for up to 12 steps, towards 0.12 eV/Å. Atoms tagged 0 stayed where the potentials put them, and those tagged 2 moved as one body. The undoped stacks' and crystalline oxides' values were calculated beforehand in the DFT code, with the same PAW files. A threshold shift is the vacuum step of a blank, which is the same stack with a layer of HfO₂, less this stack's.", "check_against_measurements": "This method missed its check: for six elements, differences between mean shifts were 0.32 V off, where 0.25 was allowed and predicting no change gives 0.44. That supports a large change's direction, and not its size. The other quantities are unchecked. No measured shift was compared for Ge. No measured shift was compared for Lu.", "limits": "There is no silicon channel, gate metal or fixed charge, and the layer was put at the interface by hand. The potentials have no explicit long-range electrostatics. PET-MAD's energies favour large dipoles more than r²SCAN's do, so it probably exaggerates differences between layers. The slab's free faces can set its gap. The melt's height is fixed by an assumed volume for each oxide, which the added thickness mostly repeats.", "note": "This is one small glass. Its step scatters from glass to glass by 0.6 to 1.2 V, depending on the layer, so only the mean of many is a prediction. A state's shares are as the DFT code divides it among the atoms, and another division would give other shares.", "zero_of_the_shifts": "The blank only adds HfO₂ to HfO₂, which should shift nothing, yet its vacuum step lies 0.26 ± 0.05 V from that of the stack with no layer, for an unknown cause. So the zero of these shifts is unsure by about that much, and those from the blank were mostly more negative than the measured ones. This layer's mean shift is negative from the blank and positive from the stack with no layer, so the calculation doesn't show which way it moves a threshold.", "threshold_shift_of_all_cells_V": {"mean": -0.256, "standard_error": 0.082, "cells": 127, "mean_from_the_stack_with_no_layer": 0.015}, "r2SCAN": {"vacuum_step_hafnia_less_silica_eV": -1.823, "slab_gap_eV": 3.752, "highest_filled_state_shares": {"Si": 0.04, "O": 0.96, "Hf": 0.0, "Lu": 0.0, "Ge": 0.0}, "lowest_empty_state_shares": {"Si": 0.01, "O": 0.53, "Hf": 0.3, "Lu": 0.12, "Ge": 0.04}, "threshold_shift_V": 0.45, "largest_force_left_eV_per_angstrom": 0.117, "dopants": {"Ge": {"effective_coordination_number": 4.93, "oxygen_bond_angstrom": 1.823, "share_of_its_oxygens_on_Si": 0.1, "share_of_its_oxygens_on_Hf": 0.7}, "Lu": {"effective_coordination_number": 5.01, "oxygen_bond_angstrom": 2.195, "share_of_its_oxygens_on_Si": 0.26, "share_of_its_oxygens_on_Hf": 0.7}}, "Si_O_Si_bridges": 44, "oxygens_on_one_Si": 8, "O_O_bonds": 0}, "structure_from_the_learned_potentials": {"cell_angstrom": [10.5, 10.5, 29.0], "elements": "Si Si Si O Si O Si O O O O Si Si Si Si O O Si O Si Si O O Si O Si O O Si O O Si O Si O Si Si O Si Si Si O O O O O O O O Si O O O O Si O O O O O O O O O O O O O O O O O O Hf Hf O O O O O O O O O Hf O O O O O O O O Hf O O O Hf O Hf O O Hf O Hf Hf Hf O O O Hf O O Hf Hf O O Hf O O Hf Hf O O O Hf Hf O O Hf Hf O Hf O O O O Hf Hf O O Hf O O Lu O Ge O Lu O Lu Ge Lu Lu O O O O O O O Lu O O O", "tags": "101111000111011101011101101001101000010001110000010101001001000001010111211112112111222122212111221211221122222222112222112121111211212112121221111111111111111111111", "positions_angstrom": [[2.888, 7.419, 11.404], [4.583, 10.281, 6.186], [5.548, 6.116, 11.12], [5.86, 1.291, 16.243], [10.311, 10.45, 10.263], [8.431, 3.833, 10.137], [7.96, 3.932, 8.572], [3.571, 0.845, 5.429], [2.392, 4.998, 7.691], [0.737, 1.13, 9.734], [5.87, 6.874, 9.729], [8.574, 6.424, 11.934], [2.43, 1.911, 5.946], [3.545, 1.967, 13.049], [4.303, 3.198, 10.429], [3.027, 1.038, 10.015], [4.439, 0.126, 7.789], [1.704, 2.094, 10.624], [9.932, 1.533, 7.445], [9.398, 3.619, 11.45], [7.726, 2.532, 13.92], [4.401, 6.954, 11.932], [4.771, 2.489, 8.967], [1.731, 10.069, 12.311], [5.085, 4.601, 10.718], [3.667, 1.329, 8.591], [2.951, 6.774, 9.887], [2.744, 3.464, 5.517], [8.448, 7.494, 6.743], [9.088, 7.404, 13.171], [2.149, 1.264, 12.247], [3.612, 7.319, 6.474], [1.703, 6.973, 12.387], [7.721, 10.218, 6.005], [0.664, 5.128, 5.825], [2.115, 6.365, 8.522], [6.062, 6.389, 8.212], [9.117, 4.938, 16.865], [2.249, 4.91, 6.066], [8.604, 1.15, 8.298], [9.87, 1.815, 5.841], [2.665, 3.438, 10.428], [0.215, 8.985, 9.719], [8.978, 7.149, 10.55], [9.361, 3.34, 5.504], [0.924, 1.578, 5.376], [7.606, 2.42, 8.114], [9.434, 7.773, 8.021], [8.337, 8.736, 5.703], [10.078, 7.53, 9.431], [4.711, 6.505, 7.352], [4.527, 2.353, 11.829], [7.852, 10.403, 7.618], [8.679, 1.613, 14.903], [9.651, 4.77, 6.247], [9.295, 4.494, 7.82], [0.628, 6.339, 9.177], [6.132, 10.405, 5.66], [3.072, 6.178, 5.417], [9.483, 5.105, 12.136], [4.128, 8.732, 5.887], [7.008, 7.414, 7.437], [8.808, 6.131, 5.913], [6.715, 4.896, 8.202], [2.352, 7.602, 7.483], [0.168, 10.228, 11.851], [8.712, 0.802, 5.262], [2.725, 9.101, 11.459], [2.51, 1.845, 7.573], [8.858, 0.541, 9.807], [6.963, 6.15, 11.968], [0.363, 3.002, 11.232], [8.685, 1.616, 23.665], [3.473, 6.86, 19.609], [8.5, 10.299, 19.584], [2.252, 8.502, 19.567], [7.41, 5.148, 19.913], [8.655, 3.367, 21.71], [1.428, 3.028, 19.082], [4.649, 9.065, 15.363], [1.0, 8.602, 23.738], [9.841, 8.704, 20.043], [4.411, 7.421, 17.901], [2.271, 5.462, 18.776], [4.809, 5.104, 22.195], [8.688, 8.609, 23.674], [8.652, 10.356, 21.718], [7.183, 6.764, 15.165], [5.929, 3.358, 21.898], [3.439, 1.609, 23.677], [8.658, 6.866, 21.709], [4.324, 1.718, 19.952], [0.685, 6.861, 21.909], [5.689, 1.859, 18.11], [1.906, 0.458, 18.483], [9.878, 4.879, 19.962], [3.44, 8.6, 23.665], [7.399, 6.858, 23.291], [9.953, 0.026, 18.094], [10.065, 5.113, 22.196], [2.085, 8.52, 16.4], [4.725, 8.585, 20.102], [7.393, 3.362, 23.291], [3.406, 6.838, 21.717], [8.519, 6.774, 19.546], [3.438, 10.239, 19.611], [10.065, 8.608, 22.208], [3.399, 10.361, 21.72], [3.4, 3.349, 21.711], [3.438, 5.096, 23.671], [10.066, 1.61, 22.203], [0.998, 1.61, 23.733], [0.996, 5.11, 23.729], [7.396, 10.36, 23.299], [6.123, 8.598, 18.38], [7.193, 6.891, 17.898], [0.677, 3.36, 21.912], [2.15, 10.356, 23.308], [6.25, 8.606, 23.722], [0.678, 10.357, 21.925], [8.24, 3.438, 19.542], [7.112, 5.188, 16.459], [6.244, 5.109, 23.72], [4.846, 10.331, 18.212], [8.686, 5.117, 23.662], [3.968, 7.322, 15.971], [5.801, 0.165, 14.719], [4.057, 3.101, 17.705], [6.88, 3.529, 17.853], [2.148, 6.852, 23.302], [0.371, 4.87, 18.143], [5.01, 5.508, 16.069], [4.808, 1.61, 22.201], [7.539, 9.897, 17.696], [6.246, 1.615, 23.724], [9.89, 1.482, 20.104], [1.199, 4.144, 16.408], [4.816, 8.604, 22.198], [3.304, 3.556, 19.51], [5.924, 10.359, 21.914], [8.584, 2.762, 12.562], [2.149, 3.356, 23.3], [5.931, 6.854, 21.9], [4.479, 5.119, 20.088], [9.125, 10.454, 16.081], [9.736, 2.782, 17.936], [8.278, 7.946, 14.66], [7.521, 9.538, 14.627], [1.029, 7.485, 14.295], [2.56, 6.232, 15.108], [9.903, 3.163, 15.813], [0.454, 1.559, 18.623], [0.682, 8.665, 18.226], [3.241, 4.224, 15.793], [7.239, 1.555, 19.527], [1.66, 9.543, 13.849], [0.605, 1.091, 15.973], [9.77, 8.411, 15.525], [6.42, 1.685, 13.575], [10.217, 6.808, 18.274], [7.653, 3.882, 14.856], [2.393, 10.478, 15.631], [3.912, 0.682, 13.994], [7.346, 8.561, 19.922], [3.117, 3.129, 14.042]]}, "structure_after_r2SCAN": {"cell_angstrom": [10.5, 10.5, 29.0], "elements": "Si Si Si O Si O Si O O O O Si Si Si Si O O Si O Si Si O O Si O Si O O Si O O Si O Si O Si Si O Si Si Si O O O O O O O O Si O O O O Si O O O O O O O O O O O O O O O O O O Hf Hf O O O O O O O O O Hf O O O O O O O O Hf O O O Hf O Hf O O Hf O Hf Hf Hf O O O Hf O O Hf Hf O O Hf O O Hf Hf O O O Hf Hf O O Hf Hf O Hf O O O O Hf Hf O O Hf O O Lu O Ge O Lu O Lu Ge Lu Lu O O O O O O O Lu O O O", "tags": "101111000111011101011101101001101000010001110000010101001001000001010111211112112111222122212111221211221122222222112222112121111211212112121221111111111111111111111", "positions_angstrom": [[2.921, 7.346, 11.4], [4.583, 10.281, 6.186], [5.578, 6.055, 11.124], [6.221, 0.744, 16.004], [10.292, 10.406, 10.294], [8.455, 3.802, 10.114], [7.96, 3.932, 8.572], [3.571, 0.845, 5.429], [2.392, 4.998, 7.691], [0.786, 1.012, 9.741], [5.865, 6.837, 9.74], [8.607, 6.25, 11.873], [2.43, 1.911, 5.946], [3.641, 1.744, 12.979], [4.359, 3.132, 10.461], [3.061, 0.969, 10.005], [4.439, 0.126, 7.789], [1.759, 1.997, 10.617], [9.932, 1.533, 7.445], [9.447, 3.483, 11.376], [7.91, 2.054, 13.713], [4.441, 6.907, 11.941], [4.771, 2.489, 8.967], [1.691, 9.97, 12.347], [5.124, 4.534, 10.768], [3.667, 1.329, 8.591], [2.975, 6.738, 9.878], [2.744, 3.464, 5.517], [8.448, 7.494, 6.743], [9.195, 7.241, 13.049], [2.195, 1.13, 12.24], [3.612, 7.319, 6.474], [1.78, 6.83, 12.388], [7.721, 10.218, 6.005], [0.664, 5.128, 5.825], [2.115, 6.365, 8.522], [6.062, 6.389, 8.212], [9.209, 4.498, 16.74], [2.249, 4.91, 6.066], [8.604, 1.15, 8.298], [9.87, 1.815, 5.841], [2.728, 3.348, 10.506], [0.143, 8.908, 9.812], [8.942, 6.943, 10.464], [9.361, 3.34, 5.504], [0.924, 1.578, 5.376], [7.606, 2.42, 8.114], [9.434, 7.773, 8.021], [8.337, 8.736, 5.703], [10.054, 7.465, 9.424], [4.711, 6.505, 7.352], [4.641, 2.189, 11.795], [7.852, 10.403, 7.618], [8.997, 1.159, 14.583], [9.651, 4.77, 6.247], [9.295, 4.494, 7.82], [0.638, 6.313, 9.171], [6.132, 10.405, 5.66], [3.072, 6.178, 5.417], [9.478, 4.922, 12.146], [4.128, 8.732, 5.887], [7.008, 7.414, 7.437], [8.808, 6.131, 5.913], [6.715, 4.896, 8.202], [2.352, 7.602, 7.483], [0.141, 10.206, 11.891], [8.712, 0.802, 5.262], [2.695, 9.014, 11.486], [2.51, 1.845, 7.573], [8.872, 0.551, 9.81], [6.989, 6.056, 11.965], [0.43, 2.925, 11.176], [8.919, 1.059, 23.391], [3.699, 6.301, 19.319], [8.745, 9.795, 19.36], [2.468, 7.922, 19.324], [7.63, 4.629, 19.634], [8.889, 2.81, 21.437], [1.646, 2.482, 18.716], [4.707, 8.673, 15.052], [1.235, 8.045, 23.465], [10.068, 8.175, 19.801], [4.59, 6.956, 17.621], [2.53, 4.9, 18.43], [5.044, 4.547, 21.921], [8.923, 8.051, 23.401], [8.886, 9.798, 21.445], [7.35, 6.246, 14.977], [6.164, 2.8, 21.625], [3.674, 1.052, 23.403], [8.892, 6.309, 21.436], [4.538, 1.151, 19.69], [0.919, 6.304, 21.636], [5.923, 1.284, 17.876], [2.144, -0.146, 18.176], [10.096, 4.366, 19.754], [3.675, 8.042, 23.391], [7.633, 6.3, 23.017], [10.128, -0.543, 17.821], [10.299, 4.555, 21.922], [2.232, 8.135, 16.183], [4.95, 8.037, 19.834], [7.628, 2.805, 23.017], [3.64, 6.281, 21.443], [8.722, 6.25, 19.294], [3.628, 9.672, 19.347], [10.299, 8.05, 21.934], [3.634, 9.804, 21.446], [3.635, 2.792, 21.437], [3.673, 4.538, 23.397], [10.3, 1.053, 21.929], [1.233, 1.053, 23.46], [1.23, 4.553, 23.455], [7.631, 9.802, 23.025], [6.325, 8.093, 18.17], [7.353, 6.406, 17.669], [0.912, 2.803, 21.639], [2.384, 9.798, 23.035], [6.484, 8.048, 23.449], [0.913, 9.8, 21.651], [8.449, 2.892, 19.297], [7.234, 4.675, 16.314], [6.478, 4.551, 23.446], [4.985, 9.787, 17.9], [8.92, 4.559, 23.388], [4.213, 6.863, 15.684], [5.906, -0.278, 14.438], [4.253, 2.493, 17.436], [7.018, 2.993, 17.65], [2.383, 6.295, 23.028], [0.562, 4.372, 17.943], [5.175, 5.042, 15.871], [5.043, 1.052, 21.927], [7.675, 9.467, 17.521], [6.481, 1.058, 23.45], [10.169, 0.924, 19.79], [1.254, 3.808, 16.124], [5.051, 8.046, 21.924], [3.508, 2.976, 19.242], [6.159, 9.802, 21.641], [8.668, 2.49, 12.369], [2.383, 2.799, 23.026], [6.165, 6.297, 21.626], [4.679, 4.55, 19.808], [9.107, 10.042, 15.929], [9.835, 2.34, 17.723], [8.394, 7.508, 14.584], [7.599, 9.075, 14.552], [1.186, 7.264, 14.326], [2.704, 5.858, 14.997], [9.987, 2.81, 15.599], [0.667, 1.044, 18.112], [0.874, 8.161, 17.998], [3.342, 3.846, 15.754], [7.447, 1.024, 19.319], [1.632, 9.444, 13.884], [0.842, 0.908, 16.182], [9.85, 8.002, 15.504], [6.659, 1.154, 13.302], [10.451, 6.293, 18.061], [7.766, 3.332, 14.747], [2.645, 10.136, 15.672], [4.015, 0.457, 13.918], [7.57, 8.041, 19.69], [3.225, 2.903, 13.963]]}, "run_times": ["melt and quench of 2 cells with the learned potential PET-MAD, 64 runs (165 atoms): 2,014 to 6,081 s each on 4 vCPUs (AMD EPYC, Intel Xeon).", "r²SCAN relaxation, 128 runs (165 atoms): 111 to 1,196 s each on 16 vCPUs (AMD EPYC, Intel Xeon).", "HSE06 single point, 4 runs (165 atoms): 721 to 975 s each on 16 vCPUs (AMD EPYC, Intel Xeon)."]}